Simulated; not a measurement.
{"material": "Pmn2₁ TaIrTe₄(001) on Im-3m K(111)", "family": "joints between two conductors", "design": {"substrate": "K", "film": "TaIrTe4", "fit": 1}, "method": "One abrupt interface between two stoichiometric slabs in vacuum, at 0 K, with the film strained to the substrate. Indices are on the axes of each space group's standard setting. Each crystal was relaxed beforehand in r²SCAN+rVV10 in VASP. The learned potential PET-MAD ranked its faces and endings, and with D3 chose the arrangement, and but for magnetic metals and some other magnets set the film's thinning and inner displacements and each slab's far face, which DFT holds as they are. r²SCAN+rVV10 in our DFT code (PAW, 480 eV, dipole correction) relaxed up to 6 Å on each side of the interface, and the same atoms of each slab alone, for up to three pairs of endings. The values are those of the pair with the highest work of separation less the cost of its two cuts, which is the potential's less what the bare slabs gain in DFT.", "check_against_measurements": {"summary": "The works were compared with published values for 30 pairs. The 6 pairs of solid elements, whose values rest on estimated surface energies, were 0.27 J/m² off (root mean square), but the 24 of a metal on a carbide, nitride or boride, mostly measured as liquid drops and then raised by 28% (the median by which the solid metals' calculated surface energies exceed their liquids' measured surface tensions), were 1.3 J/m² too high on average, and their differences hardly beat predicting none (1.15 against 1.26 J/m²). The work functions of 41 faces, nearly all of elements, were 0.31 eV off, and 0.11 eV too low on average. Works between other compounds, and the distance, are unchecked. About a fifth of the library was added after this comparison: most of its magnets, ordered alloys and semimetals, every crystal of over 24 atoms, and those with Pr, Nd or a noble gas.", "properties": {"work of separation": {"bar": "missed, with an error in a change of 1.18 J/m², against a bar of 0.45 and 1.44 for predicting no change", "least_change_taken_as_resolved": "1.45 J/m²"}, "contact potential": {"bar": "missed, with an error in a change of 0.41 eV, against a bar of 0.30 and 0.82 for predicting no change", "least_change_taken_as_resolved": "0.45 eV"}}}, "warnings": ["Nothing tests how far the two crystals would react in time, or whether this interface could be grown. Other faces, endings or oxygen contents can give very different values."], "caution": "Some of these results are doubtful; see the notes after them.", "substrate": {"formula": "K", "space_group": "Im-3m", "lattice_lengths_A": [5.304, 5.304, 5.304], "face": "(111)", "cells_in_the_ending": 1, "outer_planes_before_relaxing": "K, K at 1.5 Å", "bare_work_function_eV": 2.26}, "film": {"formula": "TaIrTe4", "space_group": "Pmn2_1", "lattice_lengths_A": [3.817, 12.539, 13.399], "face": "(001)", "cells_in_the_ending": 1, "outer_planes_before_relaxing": "Te₂, Te₂ at 0.6 Å, Ta₂Ir₂ at 2.0 Å", "on_the_relaxed_bare_face": "each element's outermost atom lies at a depth of 0.0 Å for Te, 1.9 Å for Ta and 1.9 Å for Ir", "note": "The lattice lengths are the unstrained crystal's, and the bare levels the strained film's.", "bare_work_function_eV": 4.63}, "fit": "2 cells of TaIrTe₄(001) on 2 of K(111), with [100] along [10-1], in 97.5 Å² and 64 atoms; the film is strained by +3.6% and −1.8% in the plane and −0.2% along its normal", "values": {"work_of_separation_J_per_m2": 0.71, "shortest_distance_across_A": 3.33, "contact_potential_eV": 2.37}, "standard_errors": {}, "definitions": {"work_of_separation_J_per_m2": "The energy to part the interface into two relaxed slabs, with the film still strained.", "shortest_distance_across_A": "The shortest distance between an atom of the substrate and one of the film.", "contact_potential_eV": "The film's work function less the substrate's, on the bare faces that join."}, "search": ["the learned potential PET-MAD, with D3's dispersion, relaxed 32 placings, and has a work of separation of 0.81 J/m² for this one", "TaIrTe₄ ends, before relaxing and in one cell of its face, in Te₂, Te₂ at 0.6 Å, Ta₂Ir₂ at 2.0 Å"], "other_endings": [], "bonding": "shortest distance across 3.33 Å (Te–K, the film's atom first); contacts within 1.17 times their covalent radii and 0.7 Å of both atoms' shortest: Te–K 13.3 per nm² at 3.33–3.93 Å", "structure": {"cell_A": [[7.501, 0.0, 0.0], [0.0, 12.992, 0.0], [0.0, 0.0, 35.84]], "symbols": "K K K K K K K K K K K K K K K K Te Te Te Te Ta Ir Ir Ta Te Te Te Te Te Te Te Te Ta Ir Ir Ta Te Te Te Te Te Te Te Te Ta Ir Ir Ta Te Te Te Te Te Te Te Te Ta Ir Ir Ta Te Te Te Te", "substrate_atoms": 16, "positions_from_the_learned_potential_A": [[7.49, 4.33, 6.93], [7.49, 12.99, 8.26], [3.74, 2.16, 9.58], [7.5, 4.33, 11.34], [0.01, 12.94, 12.31], [3.77, 2.22, 14.36], [0.02, 4.75, 16.06], [0.01, 12.91, 16.3], [3.74, 10.82, 6.93], [3.74, 6.49, 8.26], [7.49, 8.66, 9.58], [3.75, 10.82, 11.34], [3.75, 6.55, 12.36], [0.01, 8.77, 14.55], [3.76, 11.2, 16.16], [3.76, 6.16, 16.33], [0.02, 6.04, 28.91], [0.01, 12.71, 28.89], [5.63, 9.34, 28.45], [5.64, 2.88, 28.34], [5.64, 6.73, 27.02], [5.64, 0.47, 27.07], [0.02, 4.17, 26.95], [0.01, 10.89, 26.96], [0.02, 1.76, 25.72], [0.01, 8.28, 25.54], [5.64, 4.87, 25.12], [5.63, 11.6, 25.08], [5.63, 1.23, 22.3], [5.63, 7.49, 22.2], [0.01, 10.9, 21.83], [0.01, 4.35, 21.7], [0.01, 0.52, 20.43], [0.01, 6.79, 20.39], [5.63, 3.08, 20.31], [5.72, 9.34, 20.3], [5.65, 5.46, 19.05], [5.66, 11.94, 18.93], [0.01, 2.37, 18.51], [0.01, 8.59, 18.34], [3.77, 6.04, 28.91], [3.77, 12.71, 28.89], [1.88, 9.34, 28.45], [1.89, 2.88, 28.34], [1.89, 6.73, 27.02], [1.89, 0.47, 27.07], [3.77, 4.17, 26.95], [3.76, 10.89, 26.96], [3.77, 1.76, 25.72], [3.76, 8.28, 25.54], [1.89, 4.87, 25.12], [1.88, 11.6, 25.08], [1.9, 1.22, 22.29], [1.89, 7.49, 22.2], [3.76, 10.85, 21.78], [3.76, 4.36, 21.69], [3.77, 0.51, 20.4], [3.76, 6.78, 20.38], [1.89, 3.08, 20.31], [1.81, 9.34, 20.3], [1.88, 5.46, 19.05], [1.88, 11.95, 18.93], [3.76, 2.33, 18.44], [3.76, 8.7, 18.44]], "relaxed_positions_A": [[7.49, 4.33, 6.93], [7.49, 12.99, 8.26], [3.74, 2.16, 9.58], [7.5, 4.33, 11.34], [0.0, 13.01, 12.26], [3.76, 2.22, 14.31], [0.01, 4.75, 16.03], [0.01, 12.92, 16.25], [3.74, 10.82, 6.93], [3.74, 6.49, 8.26], [7.49, 8.66, 9.58], [3.75, 10.82, 11.34], [3.75, 6.54, 12.27], [0.01, 8.77, 14.35], [3.76, 11.09, 16.16], [3.76, 6.33, 16.29], [0.01, 6.07, 28.98], [0.01, 12.74, 28.95], [5.63, 9.37, 28.51], [5.64, 2.91, 28.41], [5.64, 6.76, 27.08], [5.64, 0.5, 27.13], [0.02, 4.2, 27.02], [0.01, 10.92, 27.03], [0.01, 1.79, 25.79], [0.01, 8.31, 25.61], [5.64, 4.9, 25.19], [5.63, 11.63, 25.15], [5.62, 1.24, 22.31], [5.65, 7.49, 22.18], [0.01, 10.98, 21.88], [0.01, 4.35, 21.7], [0.01, 0.54, 20.46], [0.01, 6.7, 20.36], [5.63, 3.08, 20.32], [5.9, 9.36, 20.3], [5.63, 5.43, 19.04], [5.68, 11.95, 18.92], [0.01, 2.37, 18.53], [0.01, 8.47, 18.28], [3.76, 6.07, 28.98], [3.76, 12.74, 28.95], [1.88, 9.37, 28.51], [1.89, 2.91, 28.41], [1.88, 6.76, 27.08], [1.89, 0.5, 27.13], [3.77, 4.2, 27.02], [3.76, 10.92, 27.03], [3.76, 1.79, 25.79], [3.76, 8.31, 25.61], [1.89, 4.9, 25.19], [1.88, 11.63, 25.15], [1.91, 1.24, 22.31], [1.87, 7.49, 22.18], [3.76, 10.79, 21.72], [3.76, 4.35, 21.7], [3.76, 0.44, 20.44], [3.76, 6.69, 20.38], [1.89, 3.08, 20.31], [1.63, 9.36, 20.3], [1.9, 5.43, 19.04], [1.85, 11.95, 18.92], [3.76, 2.28, 18.5], [3.76, 8.73, 18.6]], "largest_force_eV_per_A": 0.033}, "notes_on_the_results": {"warnings": ["TaIrTe₄ has few states at its Fermi level, which its faces, strain or doping can therefore move, and it's calculated without spin–orbit coupling."]}, "run_times": ["structure search with the learned potential PET-MAD and D3 (64 atoms): 146 s on 16 vCPUs (AMD EPYC).", "r²SCAN+rVV10 relaxation of a slab in our DFT code, 2 runs (48 to 64 atoms): 75 to 102 s each on 16 vCPUs (AMD EPYC).", "r²SCAN+rVV10 single point of a slab in our DFT code (64 atoms): 151 s on 60 vCPUs (AMD EPYC).", "r²SCAN+rVV10 relaxation of a slab in our DFT code (16 atoms): 27 s on 16 vCPUs (AMD EPYC).", "r²SCAN+rVV10 single point of a slab in our DFT code (16 atoms): 71 s on 16 vCPUs (AMD EPYC).", "r²SCAN+rVV10 single point of a slab in our DFT code (48 atoms): 148 s on 16 vCPUs (AMD EPYC)."]}